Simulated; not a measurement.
{"formula": "ZnGeN2", "space_group": "Pna2_1", "property": "the gap's shift by zero-point motion and by warming, and its slope", "method": {"name": "the gap with temperature, starting from the crystal as relaxed in r²SCAN", "program": "VASP 6.6.1; our DFT code; the learned potential PET-OMAD; the learned potential PET-MAD", "settings": {"functional": "r2SCAN"}, "run_in": "r²SCAN", "by_quantity": ["band gap: r²SCAN's gap plus its shift to 300 K, by r²SCAN's harmonic phonons, and in part a learned potential's expansion of a structure that it relaxed and DFT didn't", "slope of the gap with temperature, zero-point shift of the gap: r²SCAN's harmonic phonons, and in part a learned potential's expansion of a structure that it relaxed and DFT didn't"], "in_general": "Second-order perturbation theory (Allen, Heine and Cardona, non-adiabatic) shifts the ground state's band edges by PBEsol's or r²SCAN's harmonic phonons, corrected for long polar waves. Thermal expansion comes from a learned potential, which relaxes the crystal itself, and its effect from the ground state's method. Anharmonicity, spin–orbit coupling and excitons are omitted. PBE's zero-point shifts mostly lie within 25% of measured ones (Miglio and others, 2020), and slopes are usually too gentle. A run that names no functional takes r²SCAN where the tool allows that for the crystal, and otherwise PBEsol. In our tests on 15 crystals, r²SCAN's zero-point shifts were 40% over measured ones at the median. PBEsol's shifts are ABINIT's or Quantum ESPRESSO 7.5's, with our own pseudopotentials. r²SCAN's are VASP's, from displaced supercells. Our scripts join the sums and work out α, the expansion, supercells' force constants and, outside ABINIT, the longest waves."}, "caution": "Some of these results are doubtful; see the notes after them.", "structure": {"cell": {"a": 5.447, "b": 6.425, "c": 5.188}, "sites": [["Zn", "4a", 0.0837, 0.1246, 0], ["Ge", "4a", 0.0767, 0.6254, 0.0008], ["N", "4a", 0.0661, 0.61, 0.3595], ["N", "4a", 0.0979, 0.1403, 0.3929]], "relaxed_in": "r²SCAN", "starting_structure": "a measured one from the Crystallography Open Database"}, "values": {"zero-point_shift_of_the_gap_with_r²SCAN's_phonons_in_meV": -244, "shift_of_the_gap_at_300_K_from_the_static_crystal's_with_r²SCAN's_phonons_in_meV": -302, "change_of_the_gap_with_temperature_near_300_K_with_r²SCAN's_phonons_in_meV/K": -0.379, "change_of_the_gap_with_temperature_near_300_K_at_a_fixed_lattice_with_r²SCAN's_phonons_in_meV/K": -0.288, "zero-point_shift_of_the_gap_at_a_fixed_lattice_with_r²SCAN's_phonons_in_meV": -197, "shift_of_the_gap_at_300_K_at_a_fixed_lattice_with_r²SCAN's_phonons_in_meV": -242, "band_gap_at_300_K_with_r²SCAN's_phonons_in_eV": 1.99, "Fröhlich_coupling_α_of_the_more_strongly_coupled_carrier_with_r²SCAN's_phonons": 1.3}, "notes_on_the_results": {"notes": ["The gap with temperature, by the non-adiabatic theory of Allen, Heine and Cardona in VASP, with r²SCAN's electrons and harmonic phonons in the ground state's own cell. Between the ground state's band edges this calculation has a gap of 2.28 eV.", "At a fixed lattice, zero-point motion moves the valence edge (at Γ) by +110 meV and the conduction edge (at Γ) by −87, and so the gap by −197. At 300 K these are +131, −111 and −242 meV.", "For comparison, the long-range field of polar phonons alone would bind a hole by 111 meV (α = 1.3, with ⟨√m⟩² = 1.6 electron masses), and an electron by 39 meV (α = 0.46, with ⟨√m⟩² = 0.2 electron masses). That is Fröhlich's αħω, with ε∞ = 5.5, ε₀ = 10.0 and a mean polar phonon of 85 meV. The Born charges and ε∞ are by perturbation theory in our DFT code, with r²SCAN.", "The phonons' mean energy is 52 meV. The atoms' root mean square displacements along one axis at 0 and 300 K are, in pm: N 4.9 and 6.3; Zn 3.9 and 6.9; Ge 3.3 and 5.3.", "The thermal expansion is by the quasi-harmonic approximation to first order, in the learned potential PET-OMAD, on a structure that the potential relaxed and DFT didn't. Put on the ground state's own cell, it changes the volume by +0.76% at 0 K and +0.96% at 300 K, by which temperature it has changed a by +0.30%, b by +0.37% and c by +0.29%. In r²SCAN that moves the gap by −46 and −59 meV, with a slope of −0.091 meV/K near 300 K. A second learned potential, PET-MAD, gives its own expansion, likewise of a structure that it relaxed, by which the gap in r²SCAN moves by −46 and −58 meV, with a slope of −0.088 meV/K. Such potentials' expansions are typically 10 to 20% off measurement, and they often err on which axis expands more.", "In all, the gap lies −244 meV from the static crystal's at 0 K, and −302 meV at 300 K. Near 300 K it changes by −0.379 meV/K: −0.288 by vibrations and −0.091 by expansion. With r²SCAN's static gap of 2.30 eV, that leaves 1.99 eV at 300 K.", "The phonons were calculated in one supercell, of 64 atoms and with one wave vector for its electrons, and interpolated to a mesh of 14×12×14, with a correction for longer polar waves. Halving that mesh moves the shifts at 0 and 300 K by 15 and 11 meV, and the slope by 0.03 meV/K. The sum's broadening, of 20 meV, makes the polar phonons' part of the slope a tenth or two too steep. The interpolation has the atoms' dipoles but not their quadrupoles, which overstates the piezoelectric coupling to sound, and can steepen the gap's fall by a few hundredths of a meV/K."], "on_the_method": {"caveats": ["A second learned potential, PET-MAD, gives its own expansion, likewise of a structure that it relaxed, by which the gap in r²SCAN moves by −46 and −58 meV, with a slope of −0.088 meV/K. Such potentials' expansions are typically 10 to 20% off measurement, and they often err on which axis expands more."]}}, "run_times": {"this_calculation": ["Our DFT code, r²SCAN single point, 8 runs (16 atoms): from 10 s (96 k-points) to 16 s (200 k-points) on 4 vCPUs (AMD EPYC), summing to 1.9 min.", "Our DFT code, r²SCAN DFPT permittivity and Born charges with their ground state (16 atoms, 96 k-points, further k-points of its own for the field's response): 51 s on 16 vCPUs (Intel Xeon).", "The learned potential PET-OMAD, relaxation, and quasi-harmonic phonons in supercells (16-atom unit cell): 2.8 min on 4 vCPUs (AMD EPYC).", "Our DFT code, r²SCAN single point with band energies, 7 runs (16 atoms, 54 k-points, bands at 42 k-points): 11 to 13 s each on 4 vCPUs (AMD EPYC), summing to 82 s.", "The learned potential PET-MAD, relaxation, and quasi-harmonic phonons in supercells (16-atom unit cell): 3.5 min on 4 vCPUs (AMD EPYC)."]}}